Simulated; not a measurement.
{"formula": "C24H34O14", "space_group": "P-1", "property": "orbital make-up of the electronic states", "method": {"name": "r²SCAN+rVV10, with Löwdin's projections of the states", "program": "our DFT code", "known_error": "In our tests on 61 crystals, our DFT code and VASP agreed within 0.05 eV on a centre and 1 point on a share nine times in ten, but another choice of orbitals often changes a share by 10 to 60% of itself, and typically moves a centre by 0.1 eV, or by 0.3 for an early metal's d and 0.7 for a metal's p."}, "notes": ["Our DFT code projects the states on free atoms' orbitals, made orthogonal by Löwdin's method, and our own script averages over energy, so counts and shares are approximate.", "A shell's centre is the mean energy of the middle 80% of its filled states, over all its element's atoms, and its marks are the means around their 10% and 90% points. Its count includes its share of the bonds, so a formally empty shell has one too.", "Energies are from the valence-band top, and states are counted down to −12 eV. A shell may have gaps between its marks, so its centre is a mean and needn't be a level. Weight in a distant band can pull a mark far out, and the centre too.", "The shares of the highest filled and the lowest empty state are means over any states that are degenerate with them. Those within 0.3 eV can differ, since a flatter band nearby can outweigh that state.", "The rest of the states lies in shells that aren't named, such as most elements' outer s, or in no orbital, as between the atoms.", "The remaining notes are on the crystal's structure and ground state.", "In a crystal of molecules, the gap in r²SCAN+rVV10 was typically 35 to 45% narrower than by G₀W₀ in our tests."], "caution": "Some of these results are doubtful; see the notes after them.", "structure": {"cell": {"a": 8.835, "b": 9.227, "c": 9.09, "alpha": 90.94, "beta": 107.23, "gamma": 116.8}, "sites": [["C", "2i", 0.0482, 0.4297, 0.1298], ["C", "2i", 0.0575, 0.6698, 0.0182], ["C", "2i", 0.0973, 0.3529, 0.2695], ["C", "2i", 0.1086, 0.6002, 0.1472], ["C", "2i", 0.1216, 0.7269, 0.4048], ["C", "2i", 0.1185, 0.8524, 0.0375], ["C", "2i", 0.2286, 0.7081, 0.3049], ["C", "2i", 0.2504, 0.8017, 0.5683], ["C", "2i", 0.2704, 0.3408, 0.2899], ["C", "2i", 0.3104, 0.2605, 0.4281], ["C", "2i", 0.3021, 0.95, 0.0158], ["C", "2i", 0.348, 0.1244, -0.0017], ["H", "2i", 0.0125, 0.7709, 0.7421], ["H", "2i", 0.0126, 0.6064, 0.403], ["H", "2i", 0.0205, 0.8773, 0.953], ["H", "2i", 0.0632, 0.8056, 0.3587], ["H", "2i", 0.1159, 0.4229, 0.377], ["H", "2i", 0.1279, 0.8997, 0.1523], ["H", "2i", 0.2584, 0.2724, 0.1847], ["H", "2i", 0.265, 0.2623, 0.879], ["H", "2i", 0.3126, 0.6568, 0.3699], ["H", "2i", 0.2986, 0.8922, 0.908], ["H", "2i", 0.3221, 0.8307, 0.2929], ["H", "2i", 0.3372, 0.0726, 0.4895], ["H", "2i", 0.318, 0.4122, 0.7276], ["H", "2i", 0.3844, 0.4646, 0.3117], ["H", "2i", 0.362, 0.7407, 0.7564], ["H", "2i", 0.3859, 0.5317, 0.8854], ["H", "2i", 0.41, 0.9495, 0.1122], ["O", "2i", 0.2225, 0.1406, 0.8936], ["O", "2i", 0.2633, 0.6902, 0.6521], ["O", "2i", 0.3238, 0.1274, 0.395], ["O", "2i", 0.3266, 0.3114, 0.5598], ["O", "2i", 0.3001, 0.4207, 0.8272], ["O", "2i", 0.3426, 0.9508, 0.6189], ["O", "2i", 0.4944, 0.2441, 0.0758]], "relaxed_in": "r²SCAN+rVV10", "starting_structure": "a measured one from the Crystallography Open Database"}, "values": {"filled_shells": {"C 2p": {"electrons_per_atom": 2.6, "centre_eV": -4.97, "lower_mark_eV": -8.7, "upper_mark_eV": -1.6}, "H 1s": {"electrons_per_atom": 0.6, "centre_eV": -5.68, "lower_mark_eV": -10.2, "upper_mark_eV": -2.7}, "O 2p": {"electrons_per_atom": 4.7, "centre_eV": -4.41, "lower_mark_eV": -8.8, "upper_mark_eV": -1.6}}, "shares_within_0.3_eV_of_the_valence_band_top_percent": {"C 2p": 91, "O 2p": 4, "H 1s": 3, "the rest": 2}, "shares_within_0.3_eV_of_the_conduction_band_bottom_percent": {"C 2p": 62, "O 2p": 25, "H 1s": 5, "the rest": 8}, "shares_of_the_highest_filled_state_percent": {"C 2p": 90, "O 2p": 5, "H 1s": 3, "the rest": 2}, "shares_of_the_lowest_empty_state_percent": {"C 2p": 66, "O 2p": 22, "H 1s": 4, "the rest": 8}}, "ground_state": {"method": "r²SCAN+rVV10", "program": "our DFT code", "energy_above_hull_meV_per_atom": 124, "magnetic_order": "none"}, "notes_on_the_results": {"notes": ["What a shell has below the lowest energy that is counted, as in the 2s bands of N, O and F, is left out, so its count can be short. That limit may run through a band here, so the marks and centres of H 1s may depend on it.", "The remaining notes are on the crystal's structure and ground state.", "Its volume ends 8% smaller than in the measured structure from which it began. The calculation leaves out thermal and zero-point expansion."]}, "run_times": {"this_property": ["Our DFT code, r²SCAN+rVV10 single point with density of states (72 atoms, 36 k-points, 392-point k-mesh for the density of states): 3.3 min on 16 vCPUs (AMD EPYC)."]}}